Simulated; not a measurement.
{"formula": "Pu2O2S", "space_group": "P-3m1", "property": "refractive index and optical absorption", "method": {"name": "r²SCAN by independent particles, moved to HSE06's gap, without excitons, local fields, phonons or spin–orbit coupling", "program": "dft", "known_error": "In our test on PbTe, whose gap spin–orbit coupling nearly closes, this method falsely made it a solar cell of 28% efficiency."}, "notes": ["Spin–orbit coupling, which is left out, splits a partly filled f shell, and may change the gap and this spectrum markedly.", "The onsets share the error of HSE06's gap. We have no test on such magnets, and in our tests on four magnetic dioxides of actinides HSE06 missed the measured gap by 0.3 eV on average.", "The remaining notes are on the crystal's structure and ground state.", "A partly filled 5f shell has several states in r²SCAN, and a calculation can end in one that is up to 0.1 eV per atom above the lowest, with another gap and another ranking of the magnetic orders.", "r²SCAN puts the filled 5f levels of plutonium too high and the empty ones too low, so the real gap may be much wider than r²SCAN's, as it was by 1.5 to 2 eV in our tests of three dioxides.", "The ground state's two gaps alone don't show whether spin–orbit coupling has inverted the bands.", "With spin–orbit coupling a gap in r²SCAN is usually too narrow, unless the bands are inverted, so it needn't be nearer the real one than the gap without.", "r²SCAN can choose the wrong magnetic order, or give one to a crystal that really has none."], "caution": "Some of these results are doubtful; see the notes after them.", "values": {"refractive_index_at_long_wavelengths": 2.57, "electronic_permittivity": 6.6, "refractive_index_at_589_nm": 3.05, "refractive_index_at_589_nm_by_polarisation": {"across c": 2.95, "along c": 3.25}, "birefringence_at_long_wavelengths": 0.213, "birefringence_at_589_nm": 0.752, "abbe_number": null, "onset_of_direct_absorption_at_1_per_μm_eV": 2.28, "onset_above_band_gap_eV": 0.0, "onset_of_direct_absorption_at_10_per_μm_eV": 2.3, "direct_absorption_at_589_nm_per_μm": 0, "efficiency_of_an_ideal_solar_cell_0.5_μm_thick_by_direct_absorption_percent": 16.9}, "structure": {"cell": {"a": 3.917, "c": 6.78}, "sites": [["Pu", "2d", "1/3", "2/3", 0.2791], ["O", "2d", "1/3", "2/3", 0.6251], ["S", "1a", 0, 0, 0]], "relaxed_in": "r²SCAN", "starting_structure": "a measured one from the Crystallography Open Database"}, "ground_state": {"method": "r²SCAN", "program": "dft", "energy_above_hull_meV_per_atom": 0, "magnetic_order": "antiferromagnetic"}, "notes_on_the_results": {"notes": ["Spin–orbit coupling takes much of r²SCAN's gap, so this spectrum, which lacks it, may be far from the real one.", "Every transition is moved up by 1.95 eV, which makes the least direct gap 2.28 eV, as in HSE06. That is also its band gap.", "The transition across r²SCAN's least direct gap is weak: its Kane energy 2|p|²/m is 0.06 eV, as a mean over polarisations (0.02 across c and 0.13 along c). No transition at that point up to 3.0 eV higher has a mean Kane energy of 1 eV. But absorption is strong just above that gap, so the transition across the least direct gap doesn't describe the edge.", "Some polarisation reaches 1 per μm at 2.28 eV, and at 2.46 eV all of them do, a spread of 0.18 eV.", "Up to 9 eV, the mean ε₂, smoothed, has peaks of 6.9 at 2.8 eV, 3.5 at 3.8 eV and 3.9 at 5.7 eV.", "The mean index rises by 0.3750 from 656 to 486 nm, for an Abbe number of 5.5, which doesn't count, since the crystal absorbs at or near those wavelengths.", "Sunlight (AM1.5G) offers 9.2 mA/cm² above the band gap of 2.28 eV, of which a film 500 nm thick on a mirror, with no reflection at its front, absorbs 9.2. With only the radiative loss of a perfect absorber with that gap, a film's efficiency would be 16.9%. That is as uncertain as the absorption near the edge.", "The shift exceeds the gap that it corrects, so the strength of the absorption near the edge is uncertain. Where that absorption is strong, the index is uncertain too, even at long wavelengths. In a magnet one shift for all transitions is crude, and those within an ion's own shell, which colour many such crystals, are missing. Its magnetic order, with its orbitals, has less symmetry than the given structure, and so adds to any difference between polarisations. Domains, or warmth, would average that part out. With Pu, spin–orbit coupling could lower the edge by anything from almost nothing to about 1.2 eV, depending on which states form it. If p, d or f levels of Pu form a band edge, spin–orbit coupling mixes them, which can brighten a weak or forbidden transition, though not one that parity forbids, and can shrink the spread between polarisations. r²SCAN misplaces the f levels of Pu, so the transitions from or to them are unreliable.", "The order of its spins splits polarisations that the given structure makes alike, so the spread of the onsets is unsure, and the birefringence may owe something to that order.", "The remaining notes are on the crystal's structure and ground state.", "The ground state's moments on plutonium are the spins alone, without the orbital moments that spin–orbit coupling brings. The real moments on plutonium, and their order, may be quite different, or they may vanish.", "In its magnetic order, a distortion strains the crystal by up to 0.2% and shifts atoms by up to 0.05 Å, which is averaged out in the structure that is given."]}, "run_times": {"this_property": ["HSE06 single point with band energies, 2 runs (20 atoms, 3×3×3 k-mesh, bands at 7 k-points, spin-polarised): 28 to 33 min each on 16 vCPUs (AMD EPYC).", "PBEsol+U single point, 2 runs (20 atoms, 8 k-points, spin-polarised): 16 s to 3.0 min each on 4 vCPUs (AMD EPYC).", "PBEsol+U search for the lowest filling of the orbitals (20 atoms, 8 k-points, spin-polarised, light settings): 6.4 min on 4 vCPUs (Intel Xeon).", "r²SCAN single point with independent-particle optics, with its SCF unconverged, 2 runs (20 atoms, 384 k-points, spin-polarised): 6.2 min (1 k-point for the optics, 120 empty bands) and 15 min (168 empty bands) on 16 vCPUs (AMD EPYC).", "r²SCAN single point with independent-particle optics, 2 runs (20 atoms, 384 k-points, spin-polarised): 37 min (1 k-point for the optics, 120 empty bands) and 76 min (168 empty bands) on 32 vCPUs (Intel Xeon).", "Together these used 83 vCPU-hours."]}}